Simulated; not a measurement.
{"formula": "ErPt2", "space_group": "Fd-3m", "property": "relaxed structure and ground state", "method": {"name": "BEEF-vdW", "program": "VASP 6.6.1", "in_general": "The crystal is relaxed with density functional theory in VASP, a plane-wave PAW code, using BEEF-vdW, a nonlocal van der Waals functional that was trained on molecules, solids and surfaces, with spin. DFT starts from a learned potential's guess (PET-MAD or PET-OMat) where that lies near the starting structure, and from the starting structure too where the guess goes far. A few collinear magnetic orders are tried wherever a moment survives, and the relaxation keeps the starting symmetry unless such an order lowers it. All this is at 0 K, for perfectly ordered crystals, without zero-point energy, spin–orbit coupling or a Hubbard U. VASP gives the energies, forces and stresses, and our own optimiser moves the atoms and the cell, with the stress corrected for the finite cutoff.", "caveats": ["Holding 4f in the core can leave false steps in formation energy against La and Lu, which keep it in the valence. We haven't measured them in BEEF-vdW. A frozen 4f shell overstates the lanthanides' contraction. In our r²SCAN tests against measured cells, insulators' volumes were typically 2% too large with Pr or Nd and 1 to 2% too small with Dy to Tm, against 0.5% too large with Y, La or Lu.", "Our PAW files hold the 4f electrons of Er in the core, as those of a trivalent ion, so its 4f moments and levels are left out unless a method treats that shell by name."]}, "notes": ["Er is calculated as trivalent, with its 4f electrons held in the core, so their moment and levels are left out.", "Holding 4f in the core can leave false steps in formation energy against La and Lu, which keep it in the valence. We haven't measured them in BEEF-vdW. A frozen 4f shell overstates the lanthanides' contraction. In our r²SCAN tests against measured cells, insulators' volumes were typically 2% too large with Pr or Nd and 1 to 2% too small with Dy to Tm, against 0.5% too large with Y, La or Lu."], "structure": {"origin_choice": 2, "cell": {"a": 7.693}, "sites": [["Er", "8a", 0.125, 0.125, 0.125], ["Pt", "16d", 0.5, 0.5, 0.5]], "relaxed_in": "BEEF-vdW", "starting_structure": "a measured one from the Crystallography Open Database", "before_relaxation": {"space_group": "Fd-3m", "origin_choice": 2, "cell": {"a": 7.575}, "sites": [["Er", "8a", 0.125, 0.125, 0.125], ["Pt", "16d", 0.5, 0.5, 0.5]]}}, "values": {"volume_Å3_per_atom": 18.97, "density_g_per_cm3": 16.26, "formation_energy_eV_per_atom": -1.072, "band_gap_eV": 0.0, "magnetic_order_without_4f_moments": "none"}, "measured": ["Measured at an unlisted temperature: a = 7.575 Å (Transactions of the Metallurgical Society of AIME 236, 1509, 1966; COD 1524291). The relaxed volume is 4.8% larger."], "notes_on_the_results": {"notes": ["Relaxed ErPt₂: space group Fd-3m, 6 atoms in the primitive cell, 18.97 Å³ per atom, 16.26 g/cm³", "Neighbours: Er has 12 Pt at 3.19 Å and 4 Er at 3.33 Å. Pt has 6 Pt at 2.72 Å and 6 Er at 3.19 Å [icosahedron].", "Formation energy: −1.072 eV per atom, from hcp Er (space group P6_3/mmc) and fcc Pt (space group Fm-3m, ferromagnetic in BEEF-vdW, unlike the real metal).", "Magnetism: no moments. No lower state came from starting with parallel spins. Er's 4f moment is left out, since its 4f electrons are held in the core.", "Band gap (BEEF-vdW): none, so it is a metal. The density of states at the Fermi level, averaged over about 0.1 eV, is 0.62 per eV per atom."]}, "run_times": {"this_calculation": ["VASP, BEEF-vdW single point, 4 runs (6 atoms): from 24 s (6×6×6 k-mesh, light settings) to 58 s (4×4×4 k-mesh, spin-polarised, light settings) on 16 vCPUs (AMD EPYC), summing to 2.7 min.", "The learned potential PET-OMat, finite-difference Hessian to precondition DFT's relaxation (6 atoms): 6 s on 4 vCPUs (AMD EPYC).", "VASP, BEEF-vdW relaxation (6 atoms, 6×6×6 k-mesh, 4 steps): 1.9 min on 16 vCPUs (AMD EPYC).", "VASP, BEEF-vdW single point with band energies (6 atoms, 7×7×7 k-mesh, bands at 45 k-points): 70 s on 16 vCPUs (AMD EPYC).", "Together these used 92 vCPU-minutes."]}}